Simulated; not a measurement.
{"material": "amorphous Si₆₁Ca₃₉ oxynitride with 45% N", "nominal_atomic_percent": {"Ca": 16.85, "N": 25.56, "O": 31.23, "Si": 26.36}, "how_its_cells_were_made": "The learned potential PET-MAD-S 1.6 cooled 6 melts of about 102 atoms (starting temperature 3400 to 4100 K) at 75 to 91 K/ps, with its pressure corrected to DFT's, to 45% of their starting temperature, and then to 300 K in a few ps. VASP, in r²SCAN+rVV10 without spin, then relaxed each glass's atoms and volume at 0 K. Springs kept the hot anions from pairing. So fast a quench leaves more disorder than a real glass has, and the composition may really crystallise or unmix.", "cell": "Number 6 of 6. One cell's values scatter about the glass's.", "atoms_in_the_cell": {"Ca": 17, "N": 26, "O": 32, "Si": 27}, "structure": {"method": "A learned potential's quench, last relaxed in r²SCAN+rVV10 by our DFT code.", "cubic_cell_side_angstrom": 10.963, "positions_angstrom": {"Ca": [[9.29, 2.94, 9.11], [3.01, 4.16, 5.27], [5.04, 3.51, 10.23], [6.28, 10.21, 4.76], [1.73, 7.11, 3.6], [10.81, 4.22, 2.99], [3.58, 8.3, 6.33], [1.96, 2.87, 8.2], [8.77, 1.39, 4.8], [5.42, 5.95, 8.02], [10.82, 6.06, 10.96], [10.92, 1.04, 1.91], [0.36, 0.06, 9.74], [3.32, 7.08, 10.82], [3.65, 1.7, 2.46], [8.66, 8.83, 2.13], [6.89, 0.66, 9.7]], "N": [[8.01, 10.47, 6.62], [1.6, 9.68, 2.81], [2.13, 1.65, 5.7], [6.95, 4.38, 1.93], [7.09, 5.65, 6.58], [3.78, 8.2, 3.77], [8.63, 1.95, 2.01], [10.61, 5.76, 5.14], [7.5, 3.28, 4.95], [0.25, 2.41, 10.07], [6.25, 8.79, 2.76], [4.84, 3.78, 3.79], [5.07, 6.35, 1.91], [10.56, 8.39, 4.09], [2.14, 0.8, 0.5], [7.76, 6.89, 0.84], [6.17, 8.29, 6.35], [4.14, 10.32, 9.78], [1.5, 3.02, 1.66], [4.92, 1.61, 8.52], [0.86, 4.54, 7.02], [10.72, 2.92, 4.85], [5.49, 8.39, 0.1], [1.77, 9.73, 5.56], [6.77, 10.9, 0.99], [4.08, 10.21, 1.66]], "O": [[5.27, 2.02, 5.75], [8.52, 8.05, 7.86], [10.43, 9.76, 7.95], [6.47, 9.49, 8.72], [10.55, 9.98, 0.97], [2.3, 6.49, 5.85], [2.04, 5.48, 0.51], [2.19, 0.65, 8.49], [6.81, 3.24, 7.63], [0.53, 7.48, 1.55], [4.12, 3.95, 1.39], [3.93, 10.64, 6.86], [3.72, 10.94, 4.2], [9.25, 6.11, 2.96], [8.24, 7.47, 4.85], [5.52, 5.8, 10.28], [4.25, 7.83, 8.68], [9.22, 4.46, 1.02], [2.07, 9.11, 0.17], [2.9, 3.12, 10.19], [10.37, 1.05, 6.65], [9.19, 3.93, 6.93], [6.2, 1.45, 3.33], [5.84, 6.53, 4.36], [10.48, 7.74, 9.71], [9.02, 0.74, 8.87], [0.17, 7.35, 7.26], [0.01, 0.34, 4.25], [2.21, 5.0, 3.15], [4.27, 3.98, 7.33], [8.14, 10.71, 3.39], [7.41, 2.84, 10.62]], "Si": [[5.27, 2.66, 7.28], [0.85, 9.04, 1.35], [3.76, 0.39, 8.42], [3.3, 9.68, 3.13], [6.01, 2.76, 4.43], [1.67, 2.39, 0.02], [6.11, 6.8, 0.5], [8.18, 5.61, 1.78], [6.86, 6.94, 5.57], [7.33, 9.06, 7.33], [8.0, 3.22, 1.12], [0.63, 9.69, 4.32], [2.46, 4.41, 1.64], [5.72, 9.62, 1.39], [7.45, 0.76, 2.31], [10.11, 8.16, 8.24], [3.11, 10.46, 0.23], [5.22, 7.52, 3.2], [0.49, 1.5, 5.42], [7.6, 4.1, 6.4], [2.8, 0.09, 5.67], [0.84, 6.14, 6.44], [5.11, 8.95, 9.48], [9.69, 7.0, 4.37], [9.38, 10.96, 7.47], [5.29, 4.67, 2.41], [10.53, 4.17, 5.98]]}}, "density": {"method": "The volume that VASP's r²SCAN+rVV10 gave after the learned potential's quench.", "known_error": "It was 4% from the measured density (root mean square) in 45 oxide glasses and dense films.", "g_per_cm3": 2.92}, "thermal_conductivity": {"method": "Calculated by the harmonic theory of Allen and Feldman, in r²SCAN+rVV10 without spin, by our plane-wave PAW DFT code. That relaxed the cell's atoms again at its volume, to 0.003 eV/Å, and found its force constants by perturbation theory, at 500 eV and Γ. They were interpolated to 4×4×4 wavevectors, with the long-ranged forces of the Born charges. A mode's diffusivity sums its couplings to the others by the heat flux, and we gave that sum's delta function a Gaussian's standard deviation of 1.4 meV, which is four spacings of the lower half of the modes. The modes have Bose–Einstein statistics, and the structure is frozen at every temperature. Anharmonicity, the long free paths of sound waves, any electrons' heat and a film's interfaces are left out.", "known_error": "It usually reads low, and it failed its check on films. For about 55 bulk oxide glasses at room temperature, it gave a median 0.8 of the measured value, and 0.65 to 1.1 for eight in ten. About a quarter of those were measured as diffusivities, which we multiplied by our own heat capacities. For 19 oxide and nitride films the median was 0.8 too, but that range was 0.5 to 1.6, and it predicted the changes between one laboratory's films no better than assuming none. In–Zn and In–Ga–Zn oxides read 0.45 to 0.75, and no oxide of Hf or Zr could be checked. Other temperatures are nearly unchecked, and the cold values can be much lower still, as Si₃N₄'s was at 100 K.", "at_300_k_w_per_m_k": 0.932, "along_x_y_and_z_at_300_k_w_per_m_k": [0.833, 1.1, 0.868], "by_temperature_w_per_m_k": {"100 K": 0.457, "150 K": 0.645, "200 K": 0.774, "250 K": 0.865, "300 K": 0.932, "400 K": 1.02, "500 K": 1.07, "600 K": 1.11}}, "dielectric_response": {"method": "Perturbation theory in r²SCAN+rVV10 by our DFT code, on a shifted 2×2×2 mesh, with the ions' part from the harmonic modes at Γ. One soft mode can dominate that part in a cell.", "known_error": "These weren't themselves checked against measurements. In 356 oxide cells both constants were a median 2% above those of a method in VASP, whose static constant erred by about 25% against measured oxides. That one was 1.6 to 1.8 times too high for five of nine films with much La or Zr, and only 0.4 to 0.6 of the four highest measured constants, those of Nb₂O₅, SrTa₂O₆, LaLuO₃ and a bismuth borate.", "electronic_dielectric_constant": 3.31, "static_dielectric_constant": 9.63, "mean_born_charges_e": {"Ca": 2.38, "N": -2.29, "O": -1.99, "Si": 3.07}}, "run_times": ["r²SCAN+rVV10 relaxation, perturbation theory with a field and Allen–Feldman sums in our DFT code (102 atoms): 351 s on 16 vCPUs (AMD EPYC)."]}